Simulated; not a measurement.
{"formula": "Mg2NiRh5B2", "space_group": "P4/mbm", "property": "electric field gradients and quadrupole couplings", "method": {"name": "r²SCAN", "program": "our DFT code", "known_error": "In our tests on 74 crystals, none a known magnet or with a U, 83 quadrupole couplings lay typically 10% from the measured ones, but small ones can be far off, and in four salts with nearly degenerate d orbitals Fe's Mössbauer splittings were mostly 1.6 to 3 times too large."}, "notes": ["The gradients are for atoms at rest. Vzz is the tensor's principal value of largest size. A coupling is the size of eQVzz/h, for the isotope's tabulated quadrupole moment Q (Stone, IAEA, INDC(NDS)-0833, 2021). A site's number counts its element's sites in the structure's order.", "The gradient at Ni is less sure than the known error says. In our repeats of gradients over 0.3 × 10²¹ V/m² that passed our other checks, our DFT code's and VASP's sizes differed by over a quarter at 17 of 48 sites of Ni and 12 of 44 of Ir, against 4% of all others.", "The gradients are those of the magnetic state, whose order, uneven filling of the orbitals or slight distortion can give a site a gradient or an asymmetry that the structure's symmetry forbids. Where it makes a site's atoms differ, the largest is given. An NQR line leaves out the hyperfine field of that order, which would split it.", "The remaining notes are on the crystal's structure and ground state.", "r²SCAN can give a metal moments that are too large, or that the real one lacks, and can choose the wrong order."], "caution": "Some of these results are doubtful; see the notes after them.", "values": {"sites": {"Mg": {"Vzz_1e21_V_per_m2": -0.46, "asymmetry": 0.12, "isotope": "25Mg", "quadrupole_coupling_size_MHz": 2.22, "highest_NQR_line_MHz": 0.665}, "Ni": {"Vzz_1e21_V_per_m2": 1.89, "asymmetry": 0.0, "isotope": "61Ni", "quadrupole_coupling_size_MHz": 7.41, "highest_NQR_line_MHz": 3.71}, "Rh1": {"Vzz_1e21_V_per_m2": -4.74, "asymmetry": 0.39}, "Rh2": {"Vzz_1e21_V_per_m2": -1.8, "asymmetry": 0.43}, "B": {"Vzz_1e21_V_per_m2": 0.37, "asymmetry": 0.3, "Vzz_axis": "at right angles to c", "isotope": "11B", "quadrupole_coupling_size_MHz": 0.363, "highest_NQR_line_MHz": 0.184}}}, "structure": {"cell": {"a": 9.284, "c": 2.889}, "sites": [["Mg", "4g", 0.1763, 0.6763, 0], ["Ni", "2a", 0, 0, 0], ["Rh", "2c", 0, 0.5, 0.5], ["Rh", "8j", 0.0708, 0.2142, 0.5], ["B", "4g", 0.3728, 0.8728, 0]], "relaxed_in": "r²SCAN", "starting_structure": "a calculated one from the Materials Cloud three-dimensional crystals database, as copied in the data set Massive Atomic Diversity"}, "ground_state": {"method": "r²SCAN", "program": "our DFT code", "energy_above_hull_meV_per_atom": 0, "magnetic_order": "ferromagnetic"}, "notes_on_the_results": {"notes": ["By Löwdin's projections, B's p orbital along the axis of Vzz holds 0.88 electrons, and the two across it 0.87 each on average. These counts move charge from anions to cations, so they compare only between sites with like neighbours, and to about 0.03 electron. In our tests an imbalance of under 0.2 electron followed the gradient poorly.", "At Mg, Ni, Rh1 and Rh2, a coarser mesh of k-points may change the gradient by up to a quarter, or by 0.04 × 10²¹ V/m² where it is small."]}, "run_times": {"this_property": ["Our DFT code, r²SCAN single point with electric field gradients, 2 runs (20 atoms, spin-polarised): 49 s (352 k-points) and 52 s (750 k-points) on 16 vCPUs (AMD EPYC).", "Our DFT code, r²SCAN single point (20 atoms, 352 k-points, spin-polarised): 54 s on 16 vCPUs (AMD EPYC).", "Together these used 41 vCPU-minutes."]}}